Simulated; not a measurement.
{"fragment": "Al(acac)", "formula": "AlC5H7O2", "abbreviations": {"acac": "acetylacetonate, C5H7O2"}, "face": "η₂-CuAl(001)", "about": "Part of a network of reactions for the thermal atomic layer deposition of CuAl on itself. The slab was cut from the crystal at rev-vdW-DF2's lattice (a = 12.064, b = 4.085, c = 6.914 Å), and is 11.3 Å thick, with its lowest 70% of atoms held and Al and Cu outermost. That cell is monoclinic, with β = 124.9°. In rev-vdW-DF2 it had the lowest surface energy of 43 endings of 6 low-index faces that aren't polar, each in its smallest cell, at chemical potentials midway between those of the film's equilibria with its two neighbouring solids. In rev-vdW-DF2's tests of this slab with Cl, CO and an adatom, a finer k-mesh than the energies' moved an energy of adsorption by up to 0.02 eV (1.6%), a wider cell (where the site was the same) by 0.01 eV (1.1%), and more held layers by 0.05 eV (3.6%), where the percentages are of those energies' mean size. The film is taken to be this form of the crystal, though it may grow in another, or be amorphous.", "method": "Plane-wave PAW DFT. rev-vdW-DF2 made the structures and vibrations, from starts that learned potentials proposed, and r²SCAN+rVV10, optB88-vdW and RPBE are single points on those structures. optB88-vdW is close kin to rev-vdW-DF2, so their agreement shows little, and RPBE has no dispersion, so it binds large fragments too weakly. A star marks what is adsorbed. Each fragment is alone in its cell on a clean face, where a film that grows is crowded and rough. Energies are electronic, with no zero-point energy unless they say so. The slab is Al60Cu55, with its lowest 80 atoms held, in a cell of 1.23 nm² by 30 Å, with a dipole correction. Its k-mesh is 2×2 shifted for structures and 3×3 shifted for energies, which are extrapolated from a Gaussian smearing of 0.2 eV. Each energy had a search for lower electronic states. rev-vdW-DF2's also tested for a magnet, and the other methods have spin only where it found one. Free molecules and solids were relaxed in rev-vdW-DF2 too, in cells and meshes of their own, and each method has one cutoff for them and the slab. Atoms count as bonded within 1.22 times the sum of their covalent radii plus 0.1 Å, and hollows of different stacking aren't told apart. Wavenumbers are with the slab held still, so by the reduced mass the stretch of a bond to one of its atoms is too low, by up to about half where that atom is much the lighter.", "search": "The learned potential PET-MAD relaxed 112 starts, which were made by docking it at random sites. It then tried 96 changes to the lowest. Another learned potential relaxed 144 more starts. DFT relaxed 5 of the proposed structures.", "known_errors": ["Against 9 binding energies of H, O and small molecules on Ru, Rh and Ir, derived from measurements, the mean absolute error was 0.33 eV (29% of the mean size) in rev-vdW-DF2, 0.49 (43%) in r²SCAN+rVV10, 0.33 (29%) in optB88-vdW and 0.29 (25%) in RPBE. In rev-vdW-DF2, all of them were too strong. RPBE's error is mostly that of NH₃ and two alkanes, which it binds too weakly or not at all. In rev-vdW-DF2, 7 differences between them of over 0.2 eV (0.61 on average) were 25% off, and 100% had the right sign. So rev-vdW-DF2 missed our pass mark (0.2 eV and 25%, with differences under 50% off and 85% right in sign). Trends between faces are barely tested. No measured case had a halogen, a precursor or a large ligand, or was on Mo or a compound.", "In all 26 whole reactions that were checked against tabulated enthalpies (of metal halides, carbonyls and RuO₄), all four methods put the way from the gaseous precursor to the film too far uphill, by a mean 1.6 to 1.9 eV a molecule (47% to 57% of the mean size). Their spread doesn't show this error, and how it's shared among the steps is unknown.", "A random 75 early fragments were searched again, about three times as hard and from another seed. In rev-vdW-DF2 that found a state over 0.1 eV lower (3% of a mean formation energy) in 6 of them, by at most 0.8 eV. The larger ones among them had had about 50 to 65 starts on PET-MAD, where later ones have 112."], "first_starts_that_became_something_else_on_PET-MAD": {"Al(cyclo[C(CH3)(O)C(CH3)(O)CH])*": 2}, "formation_energy_eV": {"reaction": "Al(solid) + 5 CH4(g) + 2 H2O(g) → Al(acac)* + 8.5 H2(g)", "rev-vdW-DF2": 2.57, "r²SCAN+rVV10": 3.29, "optB88-vdW": 2.12, "RPBE": 4.95, "range": "2.83 eV, 88% of their mean size (1.17 eV without RPBE)", "signs": "agree"}, "in_rev-vdW-DF2": {"bonded": "Al to 1 Al and 1 Cu; O to 1 Al (×2); C to 1 Al", "bonds_to_the_slab_Å": {"Al1–Cu(s)": [2.52], "Al1–Al(s)": [2.73], "O7–Al(s)": [1.89], "C10–Al(s)": [2.16], "O15–Al(s)": [1.86]}, "own_bonds_Å": {"C2–C6": 1.49, "Al1–O7": 1.9, "C6–O7": 1.42, "C6–C8": 1.35, "C8–C10": 1.48, "C10–C11": 1.52, "Al1–O15": 1.88, "C10–O15": 1.48}, "bader_charge_e": -1.27, "bader_charges_e": {"Al1": 1.29, "C2": 0.04, "C6": 0.36, "O7": -1.46, "C8": -0.04, "C10": -0.09, "C11": 0.03, "O15": -1.45}, "work_function_eV": {"clean": 4.09, "with_it": 3.76}, "d_band_centre_of_the_bonded_atoms_when_clean_eV": -3.45, "largest_move_of_a_slab_atom_Å": 0.46, "poses_and_their_eV_above_it_on_the_structures_mesh": [["Al to 1 Al and 1 Cu; O to 1 Al (×2); C to 1 Al", 0.0], ["Al to 1 Al and 1 Cu; C to 1 Al; O to 1 Al (×2)", 0.0], ["Al to 3 Al and 2 Cu; O to 1 Al (×2); C to 1 Al and 1 Cu", 0.32], ["Al to 3 Al and 2 Cu; O to 1 Al", 0.51]], "structure_Å": "Al1 0.00 0.00 1.90; C2 -1.72 -3.22 3.52; H3 -0.85 -3.14 4.19; H4 -2.62 -3.40 4.11; H5 -1.53 -4.09 2.87; C6 -1.85 -1.98 2.70; O7 -0.73 -1.75 1.87; C8 -2.88 -1.10 2.76; H9 -3.70 -1.37 3.43; C10 -3.06 0.18 2.04; C11 -3.69 1.25 2.92; H12 -3.07 1.46 3.80; H13 -4.69 0.92 3.26; H14 -3.81 2.19 2.36; O15 -1.73 0.69 1.63; Al(s) -1.35 1.30 -0.08; Cu(s) 1.22 1.37 0.18; Al(s) -1.01 -2.44 0.13; Al(s) -4.27 -0.27 0.31"}, "run_times": ["a search for a fragment's poses with the learned potential PET-MAD (130 atoms): 1,121 s on 16 vCPUs (Intel Xeon).", "relaxations with a learned potential, and not DFT (130 atoms): 29 s on one shared H100.", "rev-vdW-DF2 relaxation of a slab, 6 runs (115 to 130 atoms): 103 to 763 s each on 16 vCPUs (AMD EPYC, Intel Xeon).", "rev-vdW-DF2 single point on a slab, with a search for lower electronic states, 3 runs (115 to 130 atoms): 36 to 1,081 s each on 16 vCPUs (AMD EPYC, Intel Xeon).", "r²SCAN+rVV10 single point on a slab, with a search for lower electronic states, 2 runs (115 to 130 atoms): 228 to 408 s each on 16 vCPUs (AMD EPYC, Intel Xeon).", "optB88-vdW single point on a slab, with a search for lower electronic states, 2 runs (115 to 130 atoms): 78 to 135 s each on 16 vCPUs (AMD EPYC, Intel Xeon).", "RPBE single point on a slab, with a search for lower electronic states, 2 runs (115 to 130 atoms): 70 to 85 s each on 16 vCPUs (AMD EPYC).", "rev-vdW-DF2 force constants of an adsorbate by finite differences in the DFT code, 3 runs (130 atoms): 693 to 3,245 s each on 16 vCPUs (AMD EPYC, Intel Xeon)."]}